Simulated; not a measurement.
{"formula": "Ca3LaV4O12", "space_group": "Pm", "property": "electric field gradients and quadrupole couplings", "method": {"name": "r²SCAN+U (U = 1 eV on V)", "program": "dft", "known_error": "In our tests on 74 crystals, none a known magnet or with a U, 83 quadrupole couplings lay typically 10% from the measured ones, but small ones can be far off, and in four salts with nearly degenerate d orbitals Fe's Mössbauer splittings were mostly 1.6 to 3 times too large."}, "notes": ["The gradients are for atoms at rest. Vzz is the tensor's principal value of largest size. A coupling is the size of eQVzz/h, for the isotope's tabulated quadrupole moment Q (Stone, IAEA, INDC(NDS)-0833, 2021). A site's number counts its element's sites in the structure's order.", "The gradients are those of the magnetic state, whose order, uneven filling of the orbitals or slight distortion can give a site a gradient or an asymmetry that the structure's symmetry forbids. Where it makes a site's atoms differ, the largest is given. An NQR line leaves out the hyperfine field of that order, which would split it.", "The remaining notes are on the crystal's structure and ground state.", "r²SCAN+U can choose the wrong magnetic order, or give one to a crystal that really has none.", "A U can give moments to a compound with one d electron that really has none, as it does the metal SrVO₃, and VO₂, whose ions really pair."], "caution": "Some of these results are doubtful; see the notes after them.", "values": {"sites": {"Ca1": {"Vzz_1e21_V_per_m2": -1.61, "asymmetry": 0.07, "isotope": "43Ca", "quadrupole_coupling_size_MHz": 1.59, "highest_NQR_line_MHz": 0.341}, "Ca2": {"Vzz_1e21_V_per_m2": -2.35, "asymmetry": 0.0, "isotope": "43Ca", "quadrupole_coupling_size_MHz": 2.32, "highest_NQR_line_MHz": 0.496}, "Ca3": {"Vzz_1e21_V_per_m2": -2.5, "asymmetry": 0.27, "isotope": "43Ca", "quadrupole_coupling_size_MHz": 2.46, "highest_NQR_line_MHz": 0.524}, "La": {"Vzz_1e21_V_per_m2": -7.37, "asymmetry": 0.52, "isotope": "139La", "quadrupole_coupling_size_MHz": 36.7, "highest_NQR_line_MHz": 7.65}, "V1": {"Vzz_1e21_V_per_m2": 3.58, "asymmetry": 0.5, "Vzz_axis": "towards a neighbouring O", "isotope": "51V", "quadrupole_coupling_size_MHz": 4.5, "highest_NQR_line_MHz": 0.94}, "V2": {"Vzz_1e21_V_per_m2": 3.62, "asymmetry": 0.41, "Vzz_axis": "at 12° to its shortest bond (to O)", "isotope": "51V", "quadrupole_coupling_size_MHz": 4.56, "highest_NQR_line_MHz": 0.959}, "O1": {"Vzz_1e21_V_per_m2": 4.4, "asymmetry": 0.63, "isotope": "17O", "quadrupole_coupling_size_MHz": 2.72, "highest_NQR_line_MHz": 0.765}, "O2": {"Vzz_1e21_V_per_m2": 4.37, "asymmetry": 0.54, "isotope": "17O", "quadrupole_coupling_size_MHz": 2.71, "highest_NQR_line_MHz": 0.772}, "O3": {"Vzz_1e21_V_per_m2": 3.98, "asymmetry": 0.86, "isotope": "17O", "quadrupole_coupling_size_MHz": 2.46, "highest_NQR_line_MHz": 0.666}, "O4": {"Vzz_1e21_V_per_m2": 4.36, "asymmetry": 0.15, "isotope": "17O", "quadrupole_coupling_size_MHz": 2.7, "highest_NQR_line_MHz": 0.807}, "O5": {"Vzz_1e21_V_per_m2": 2.39, "asymmetry": 0.74, "isotope": "17O", "quadrupole_coupling_size_MHz": 1.48, "highest_NQR_line_MHz": 0.408}, "O6": {"Vzz_1e21_V_per_m2": 2.34, "asymmetry": 0.2, "isotope": "17O", "quadrupole_coupling_size_MHz": 1.45, "highest_NQR_line_MHz": 0.431}, "O7": {"Vzz_1e21_V_per_m2": 2.79, "asymmetry": 0.99, "isotope": "17O", "quadrupole_coupling_size_MHz": 1.73, "highest_NQR_line_MHz": 0.458}, "O8": {"Vzz_1e21_V_per_m2": 2.79, "asymmetry": 0.53, "isotope": "17O", "quadrupole_coupling_size_MHz": 1.73, "highest_NQR_line_MHz": 0.493}}}, "structure": {"cell": {"a": 5.357, "b": 7.726, "c": 5.362, "beta": 90}, "sites": [["Ca", "1a", 0, 0, 0], ["Ca", "1a", 0.4921, 0, 0.5038], ["Ca", "1b", 0.5023, 0.5, 0.5664], ["La", "1b", 0.9923, 0.5, 0.0583], ["V", "2c", 0.4956, 0.2441, 0.034], ["V", "2c", 0.9964, 0.2444, 0.5339], ["O", "1a", 0.5666, 0, 0.0592], ["O", "1a", 0.9247, 0, 0.5476], ["O", "1b", 0.0651, 0.5, 0.5314], ["O", "1b", 0.4384, 0.5, 0.0145], ["O", "2c", 0.2021, 0.2166, 0.2559], ["O", "2c", 0.2848, 0.2131, 0.7604], ["O", "2c", 0.704, 0.2874, 0.3131], ["O", "2c", 0.7847, 0.2771, 0.8124]], "relaxed_in": "r²SCAN+U (U = 1 eV on V)", "starting_structure": "a guess, made by putting other elements into another crystal's structure, and relaxing or resizing it with learned potentials"}, "ground_state": {"method": "r²SCAN+U", "program": "dft", "energy_above_hull_meV_per_atom": 0, "magnetic_order": "antiferromagnetic"}, "notes_on_the_results": {"notes": ["By Löwdin's projections, V1's d orbitals hold 3.23 electrons, and dxy + dx²−y² − (dxz + dyz)/2 − dz² is +0.47, with z along the axis of Vzz; V2's d orbitals hold 3.23 electrons, and dxy + dx²−y² − (dxz + dyz)/2 − dz² is +0.47, with z along the axis of Vzz. These counts move charge from anions to cations, so they compare only between sites with like neighbours, and to about 0.03 electron. A positive imbalance makes Vzz more positive, but uneven p orbitals, which aren't counted, often outweigh it.", "At Ca1, Ca2, Ca3, La, O1, O2, O3, O4, O5, O6, O7 and O8, a coarser mesh of k-points may change the gradient by up to a quarter, or by 0.04 × 10²¹ V/m² where it is small.", "Where the asymmetry is near 1, Vzz's sign and axis say little.", "The remaining notes are on the crystal's structure and ground state.", "The electrons with a U may settle in several states, and this is the lowest that a search found in this cell.", "The crystal comes out as a metal with its U, which suits insulators: a U favours moments, and an order of charges or orbitals that would open a gap can be missed."]}, "run_times": {"this_property": ["r²SCAN+U single point with electric field gradients, 2 runs (20 atoms, spin-polarised): 2.6 min (392 k-points) and 5.0 min (840 k-points) on 16 vCPUs (AMD EPYC).", "r²SCAN+U single point (20 atoms, 392 k-points, spin-polarised): 3.3 min on 16 vCPUs (AMD EPYC).", "Together these used 2.9 vCPU-hours."]}}